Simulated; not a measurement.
{"formula": "EuAmZr2O7", "space_group": "Imma", "property": "band gap", "method": {"name": "HSE06, without phonons or spin–orbit coupling", "program": "our DFT code", "known_error": "We have no test on such magnets, and in our tests on four magnetic dioxides of actinides HSE06 missed the measured gap by 0.3 eV on average."}, "notes": ["The least direct gap is taken within one spin.", "With americium this gap may depend on the code: in our one test, of its diiodide, VASP's was 0.4 eV narrower than our DFT code's.", "HSE06 with spin–orbit coupling isn't set up here for magnets.", "Spin–orbit coupling, which is left out, splits a partly filled f shell, and may change this gap markedly.", "Coordinates of k are in the reciprocal axes of the conventional cell.", "The remaining notes are on the crystal's structure and ground state.", "Nearly all the compounds of Am from which the hull is built are copies of like elements' compounds, so a missing competing phase is likelier than usual.", "r²SCAN can make the volume of a compound of divalent Eu 5% too small. It also binds trivalent Eu too weakly, by about 0.6 eV for each Eu atom beyond its usual error, in our test against measurement.", "A partly filled 5f shell has several states in r²SCAN, and a calculation can end in one that is up to 0.1 eV per atom above the lowest, with another gap and another ranking of the magnetic orders. In our tests against measurement, r²SCAN bound trivalent americium too weakly, by about 0.8 eV for each Am atom, and tetravalent by 0.4. So it can make americium divalent where it really isn't.", "The ground state's moments on americium are the spins alone, without the orbital moments that spin–orbit coupling brings. In trivalent americium, the usual kind, the orbital moment cancels the spin, so americium may really have no moment.", "r²SCAN can give a metal moments that are too large, or that the real one lacks, and can choose the wrong order."], "caution": "The crystal's structure or ground state is in some doubt; see the notes after the results.", "values": {"band_gap_eV": 1.08, "gap_type": "indirect, but nearly direct", "valence_top_at": "Γ", "conduction_bottom_at": "zone-boundary point k = (0, 0.5, 0.5)", "least_direct_gap_eV": 1.1, "least_direct_gap_at": "Γ", "band_gap_with_spin_orbit_eV": null}, "structure": {"cell": {"a": 7.524, "b": 7.509, "c": 10.635}, "sites": [["Eu", "4a", 0, 0, 0], ["Am", "4c", 0.25, 0.25, 0.25], ["Zr", "4b", 0, 0, 0.5], ["Zr", "4d", 0.25, 0.25, 0.75], ["O", "4e", 0, 0.25, 0.1304], ["O", "4e", 0, 0.25, 0.4121], ["O", "4e", 0, 0.25, 0.8348], ["O", "16j", 0.2096, 0.0375, 0.6258]], "relaxed_in": "r²SCAN", "starting_structure": "a guess, made by putting other elements into another crystal's structure, with its cell estimated from like compounds, by learned potentials and a fit to DFT's volumes"}, "ground_state": {"method": "r²SCAN", "program": "our DFT code", "energy_above_hull_meV_per_atom": 0, "band_gap_eV": 0.0, "band_gap_with_spin_orbit_eV": 0.0, "magnetic_order": "ferromagnetic"}, "notes_on_the_results": {"notes": ["Both edges belong to the majority spin.", "The structure was relaxed as a metal's, since r²SCAN leaves it no gap.", "The remaining notes are on the crystal's structure and ground state.", "Its Eu has a moment of about 6 μB, which marks it as trivalent, or nearly so. The real trivalent ion has no moment in its ground state, since its orbital moment, which is left out here, cancels its spin. r²SCAN also puts its one empty majority-spin 4f level at or just above the Fermi level, which closes any real gap or makes it far too narrow.", "The ground state's Fermi level lies about 0.1 eV below a gap of about 0.5 eV, with 2 holes between them for every 22 atoms. r²SCAN puts europium's filled 4f states too high, which often closes a gap, and then makes its magnetic order unreliable. In that functional the crystal's electrons nearly fill whole bands, so the real one may well be a semiconductor. r²SCAN puts the filled 5f levels of americium too high and the empty ones too low, which can close a gap, and then makes its magnetic order unreliable. Such salts are usually insulators, so the real crystal may well have a gap."]}, "run_times": {"this_property": ["Our DFT code, HSE06 single point with band energies, 2 runs (22 atoms, 48 k-points, bands at 11 k-points, spin-polarised): 14 to 22 min each on 16 vCPUs (Intel Xeon).", "Our DFT code, PBEsol+U single point, 2 runs (22 atoms, 2×2×2 k-mesh, spin-polarised): 49 to 55 s each on 4 vCPUs (Intel Xeon).", "Our DFT code, PBEsol+U search for the lowest filling of the orbitals (22 atoms, 2×2×2 k-mesh, spin-polarised, light settings): 3.8 min on 4 vCPUs (Intel Xeon).", "Together these used 9.8 vCPU-hours."]}}